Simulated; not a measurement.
{"material": "amorphous Si₆₈Mg₃₂ oxynitride with 48% N", "nominal_atomic_percent": {"Mg": 13.59, "N": 27.62, "O": 29.92, "Si": 28.88}, "how_its_cells_were_made": "The learned potential PET-MAD-S 1.6 cooled 6 melts of about 101 atoms (starting temperature 3800 to 4400 K) at 83 to 97 K/ps, with its pressure corrected to DFT's, to 45% of their starting temperature, and then to 300 K in a few ps. VASP, in r²SCAN+rVV10 without spin, then relaxed each glass's atoms and volume at 0 K. Springs kept the hot anions from pairing. So fast a quench leaves more disorder than a real glass has, and the composition may really crystallise or unmix.", "cell": "Number 4 of 6. One cell's values scatter about the glass's.", "atoms_in_the_cell": {"Mg": 14, "N": 28, "O": 30, "Si": 29}, "structure": {"method": "A learned potential's quench, last relaxed in r²SCAN+rVV10 by our DFT code.", "cubic_cell_side_angstrom": 10.494, "positions_angstrom": {"Mg": [[6.96, 9.39, 1.97], [3.29, 2.7, 4.89], [10.05, 10.25, 3.56], [9.39, 2.85, 7.87], [0.23, 5.54, 8.44], [4.83, 7.88, 7.21], [9.24, 6.77, 3.36], [3.17, 3.2, 8.01], [0.66, 5.97, 0.92], [4.88, 5.82, 2.51], [2.01, 7.81, 2.99], [7.15, 2.77, 2.0], [4.09, 1.24, 0.74], [9.28, 0.26, 9.8]], "N": [[8.41, 7.84, 6.7], [0.51, 9.57, 6.68], [1.1, 3.46, 1.21], [6.23, 8.6, 8.51], [8.11, 1.55, 3.39], [9.21, 4.85, 6.94], [8.11, 5.9, 4.79], [4.11, 4.74, 0.9], [4.76, 4.78, 8.98], [5.33, 7.91, 2.38], [8.59, 6.95, 9.14], [10.0, 3.85, 4.15], [3.03, 1.35, 2.59], [2.78, 8.84, 1.16], [8.69, 2.27, 9.84], [0.87, 0.3, 10.35], [0.3, 1.5, 2.92], [4.71, 3.33, 6.45], [2.15, 1.16, 7.88], [2.08, 5.48, 10.03], [2.96, 2.5, 10.0], [5.94, 2.58, 0.34], [2.21, 1.03, 5.23], [3.73, 6.18, 6.56], [6.43, 9.98, 3.81], [0.62, 6.19, 2.86], [6.61, 2.95, 8.05], [3.19, 9.05, 7.18]], "O": [[9.07, 3.24, 1.68], [6.8, 0.58, 9.3], [8.78, 9.7, 8.16], [6.92, 5.07, 0.04], [3.75, 9.55, 3.96], [8.34, 9.42, 0.47], [7.45, 3.61, 5.13], [9.67, 4.88, 10.27], [2.11, 3.67, 3.56], [5.32, 5.3, 4.53], [4.18, 10.49, 9.26], [1.5, 8.5, 9.15], [0.44, 2.81, 9.3], [6.56, 5.71, 7.09], [1.31, 9.52, 3.57], [0.28, 8.17, 0.76], [1.38, 5.45, 5.25], [4.81, 0.75, 7.01], [4.45, 7.27, 10.29], [6.93, 1.27, 5.91], [8.82, 10.15, 5.25], [1.21, 6.96, 7.27], [8.61, 6.75, 1.29], [1.78, 4.45, 7.54], [5.25, 7.82, 5.17], [6.66, 4.55, 2.68], [10.25, 1.69, 6.64], [9.05, 8.67, 2.78], [3.37, 6.56, 3.71], [5.46, 9.68, 0.57]], "Si": [[1.65, 2.36, 2.5], [4.38, 8.41, 1.04], [1.63, 8.55, 7.53], [7.87, 8.24, 8.34], [4.27, 6.48, 5.03], [9.32, 9.33, 6.6], [9.23, 8.32, 1.21], [2.51, 0.13, 3.81], [7.04, 2.17, 9.55], [5.5, 4.18, 10.48], [8.95, 4.35, 5.33], [9.95, 3.21, 0.23], [1.5, 9.22, 0.12], [1.09, 0.8, 6.48], [5.2, 8.87, 3.86], [3.74, 5.85, 10.01], [7.47, 0.52, 4.58], [5.72, 9.89, 9.41], [3.51, 0.09, 7.72], [5.64, 4.39, 7.53], [0.94, 4.86, 3.83], [8.1, 6.19, 6.57], [5.8, 2.01, 6.79], [1.57, 1.57, 9.49], [2.13, 5.73, 6.63], [8.29, 5.91, 10.37], [2.49, 3.94, 0.31], [9.5, 2.49, 3.15], [6.84, 4.85, 4.24]]}}, "density": {"method": "The volume that VASP's r²SCAN+rVV10 gave after the learned potential's quench.", "known_error": "It was 4% from the measured density (root mean square) in 45 oxide glasses and dense films.", "g_per_cm3": 2.91}, "thermal_conductivity": {"method": "Calculated by the harmonic theory of Allen and Feldman, in r²SCAN+rVV10 without spin, by our plane-wave PAW DFT code. That relaxed the cell's atoms again at its volume, to 0.003 eV/Å, and found its force constants by perturbation theory, at 500 eV and Γ. They were interpolated to 4×4×4 wavevectors, with the long-ranged forces of the Born charges. A mode's diffusivity sums its couplings to the others by the heat flux, and we gave that sum's delta function a Gaussian's standard deviation of 1.5 meV, which is four spacings of the lower half of the modes. The modes have Bose–Einstein statistics, and the structure is frozen at every temperature. Anharmonicity, the long free paths of sound waves, any electrons' heat and a film's interfaces are left out.", "known_error": "It usually reads low, and it failed its check on films. For about 55 bulk oxide glasses at room temperature, it gave a median 0.8 of the measured value, and 0.65 to 1.1 for eight in ten. About a quarter of those were measured as diffusivities, which we multiplied by our own heat capacities. For 19 oxide and nitride films the median was 0.8 too, but that range was 0.5 to 1.6, and it predicted the changes between one laboratory's films no better than assuming none. In–Zn and In–Ga–Zn oxides read 0.45 to 0.75, and no oxide of Hf or Zr could be checked. Other temperatures are nearly unchecked, and the cold values can be much lower still, as Si₃N₄'s was at 100 K.", "cautions": ["Some of these results are doubtful; see the notes after them."], "at_300_k_w_per_m_k": 1.18, "along_x_y_and_z_at_300_k_w_per_m_k": [1.26, 1.18, 1.09], "by_temperature_w_per_m_k": {"100 K": 0.497, "150 K": 0.753, "200 K": 0.94, "250 K": 1.08, "300 K": 1.18, "400 K": 1.31, "500 K": 1.39, "600 K": 1.44}, "notes_on_the_results": {"cautions": ["In this cell, halving or doubling the Gaussian changes the value at 100 K by 11%."]}}, "dielectric_response": {"method": "Perturbation theory in r²SCAN+rVV10 by our DFT code, on a shifted 2×2×2 mesh, with the ions' part from the harmonic modes at Γ. One soft mode can dominate that part in a cell.", "known_error": "These weren't themselves checked against measurements. In 356 oxide cells both constants were a median 2% above those of a method in VASP, whose static constant erred by about 25% against measured oxides. That one was 1.6 to 1.8 times too high for five of nine films with much La or Zr, and only 0.4 to 0.6 of the four highest measured constants, those of Nb₂O₅, SrTa₂O₆, LaLuO₃ and a bismuth borate.", "electronic_dielectric_constant": 3.33, "static_dielectric_constant": 9.58, "mean_born_charges_e": {"Mg": 2.07, "N": -2.23, "O": -1.95, "Si": 3.18}}, "run_times": ["r²SCAN+rVV10 relaxation, perturbation theory with a field and Allen–Feldman sums in our DFT code (101 atoms): 382 s on 16 vCPUs (AMD EPYC)."]}